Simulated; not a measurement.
{"formula": "HfO2", "space_group": "P4_2/mnm", "property": "point defect", "of": {"defect": "Ta on Hf's site"}, "method": {"name": "HSE06 supercell at one k-point, with the atoms held where r²SCAN left them after a search in PBEsol, and corrected for its size", "program": "VASP 6.6.1, with our DFT code for the band gap and the permittivities, and pydefect 0.10.1 for the correction"}, "notes": ["Charges from +1 to −3 were calculated, in a supercell of 72 atoms whose images lie 9.7 Å apart. There, at one mean-value k-point, away from Γ, VASP relaxed 19 defect structures with PBEsol, and then, with r²SCAN, the best at each charge that the defect held. A relaxation stops, often at its first step in the second functional, once it is predicted to gain under 4 meV more in the first or 8 meV in the second, and that gain is counted. One that runs out of steps may have up to 50 meV left. The size correction (after Kumagai and Oba) uses a static permittivity of 25 to 29 by axis.", "Each charge's spin was chosen at a k-point that splits degenerate levels, and in PBEsol unless another came close there, so a higher one may be the true one. Only the nearest neighbours are listed, so longer bonds may be left out.", "The remaining notes are on the crystal's structure and ground state.", "The gap in r²SCAN is typically 20 to 30% too narrow, by our tests."], "caution": "Some of these results are doubtful; see the notes after them.", "values": {"host_band_gap_eV": 5.63, "stable_charges": [1, 0, -1, -2, -3], "transition_levels": [{"charges": "+1/0", "above_valence_band_eV": 4.37, "below_conduction_band_eV": 1.26}, {"charges": "0/-1", "above_valence_band_eV": 5.14, "below_conduction_band_eV": 0.49}, {"charges": "-1/-2", "above_valence_band_eV": 5.24, "below_conduction_band_eV": 0.4}, {"charges": "-2/-3", "above_valence_band_eV": 5.4, "below_conduction_band_eV": 0.24}]}, "structure": {"cell": {"a": 4.838, "c": 3.22}, "sites": [["Hf", "2a", 0, 0, 0], ["O", "4f", 0.3051, 0.3051, 0]], "relaxed_in": "r²SCAN", "starting_structure": "a calculated one from the Materials Project"}, "ground_state": {"method": "r²SCAN", "program": "our DFT code", "energy_above_hull_meV_per_atom": 41, "magnetic_order": "none"}, "notes_on_the_results": {"notes": ["VASP then ran HSE06 on five of the defect's structures and on the perfect cell, with the atoms held. Those are the states that were stable in r²SCAN or might become so, with any other spin that lay lowest in PBEsol but that neither of the two could hold, and the hybrid hasn't tested any other charge. The valence-band top is the perfect cell's highest level, moved by r²SCAN's step from its k-point to the true top, and the gap of 5.6 eV is HSE06's by our DFT code. These values leave out spin–orbit coupling, which hardly changes the ground state's gap.", "As the Fermi level rises through the gap, the defect's charge goes from +1 to 0, then −1, then −2, then −3. (+1/0) lies 4.37 eV above the valence-band top and 1.26 eV below the conduction-band bottom. (0/−1) lies 5.14 eV above the valence-band top and 0.49 eV below the conduction-band bottom. (−1/−2) lies 5.24 eV above the valence-band top and 0.40 eV below the conduction-band bottom. (−2/−3) lies 5.40 eV above the valence-band top and 0.24 eV below the conduction-band bottom.", "Counting from the valence-band top, the study from r²SCAN's energies, in the same gap, has (+1/0) at 4.39 eV; (0/−1) at 5.01 eV; (−1/−2) at 5.10 eV; (−2/−3) at 5.21 eV.", "At a charge of +1, it has 6 O at 2.01 Å, where Hf had 6 O at 2.09 Å. At a charge of 0, with one unpaired electron and 83% of the atoms' spin on one Ta, it has 6 O at 2.03 to 2.11 Å, where Hf had 6 O at 2.09 Å. At a charge of −1, with two unpaired electrons and 78% of the atoms' spin on one Ta, it has 6 O at 2.08 to 2.15 Å, where Hf had 6 O at 2.09 Å. At a charge of −2, with one unpaired electron and 74% of the atoms' spin on one Ta, it has 6 O at 1.99 to 2.23 Å, where Hf had 6 O at 2.09 Å. At a charge of −3, it has 6 O at 2.01 to 2.45 Å, where Hf had 6 O at 2.09 Å, and lies 0.4 Å off the site, and one O atom has moved 0.8 Å off its site.", "Where Ta has a partly filled d or f shell, its levels are less sure, since its structures and spins come from semilocal functionals, and a hybrid too can misplace such a shell. That near the conduction-band bottom, and at so high a charge, (−2/−3) may not lie in the gap at all, given the error of the correction for the cell's size.", "The charges −1 and −2 are stable by 0.08 eV at most, which is within this method's error, so they may not all be stable. HSE06 often makes so wide a gap too narrow, by a few tenths of an eV or, in the widest, by over 2 eV, so levels may lie further from one edge or both than is given, and one just inside the true gap may be missed.", "The remaining notes are on the crystal's structure and ground state.", "The crystal lies 41 meV per atom above another structure of this formula, a measured one (COD 1528988) in space group P2_1/c."], "on_the_method": {"known_error": "Twenty donors' levels were 0.13 eV from measured ones on average, but the eight deeper than 0.1 eV were 0.3 off and the worst 1.2."}}, "run_times": {"this_property": ["Our DFT code, r²SCAN single point (6 atoms, 175 k-points): 6 s on 4 vCPUs (Intel Xeon).", "Our DFT code, HSE06 single point with band energies (6 atoms, 64 k-points, bands at 1 k-point): 12 s on 16 vCPUs (Intel Xeon).", "Our DFT code, r²SCAN single point with band energies (6 atoms, 250 k-points, bands at 4 k-points): 4 s on 4 vCPUs (Intel Xeon).", "Our DFT code, r²SCAN DFPT Γ-point phonons, permittivity and Born charges with their ground state (6 atoms, 175 k-points, further k-points of its own for the field's response): 26 s on 4 vCPUs (Intel Xeon).", "pydefect, finite-size charge corrections, 25 runs: 2 s each on 4 vCPUs (AMD EPYC), summing to 50 s.", "Its runs, timed or not, include those on the perfect crystal, and the semilocal search for the defect's structures."]}}